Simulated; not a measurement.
{"formula": "CaMgSiO4", "space_group": "Pnma", "property": "Bader charges", "method": {"name": "r²SCAN, with Bader's analysis of the density", "program": "our DFT code", "known_error": "In our tests on over 100 crystals, our DFT code's and VASP's mean charges of an element differed by 0.01 e in the median, and by about 0.3 e at most, in perchlorates, where our DFT code's match a calculation with all the electrons."}, "notes": ["A Bader charge is not an oxidation state: in a salt it's usually smaller, and in an alloy it also counts how the atoms share the space.", "Our own script averages the atoms' charges, and gives any maximum of the density on a bond between two like atoms of a non-metal or metalloid to those atoms.", "The remaining notes are on the crystal's structure and ground state.", "A crystal with this formula and space group has been made, but this one began from another, predicted structure, and needn't have the same arrangement of atoms.", "The gap in r²SCAN is typically 20 to 30% too narrow, by our tests."], "caution": "The crystal's structure or ground state is in some doubt; see the notes after the results.", "values": {"mean_charges_e": {"Ca": 1.61, "Mg": 1.77, "Si": 3.3, "O": -1.67}, "mean_basin_volumes_Å3": {"Ca": 11.7, "Mg": 4.9, "Si": 2.7, "O": 15.0}}, "structure": {"cell": {"a": 9.054, "b": 6.77, "c": 5.167}, "sites": [["Ca", "4c", 0.1449, 0.25, 0.475], ["Mg", "4a", 0, 0, 0], ["Si", "4c", 0.3192, 0.25, 0.9676], ["O", "4c", 0.1384, 0.25, 0.9432], ["O", "4c", 0.3801, 0.25, 0.2664], ["O", "8d", 0.1188, 0.5591, 0.3132]], "relaxed_in": "r²SCAN", "starting_structure": "a calculated one from the Alexandria database"}, "ground_state": {"method": "r²SCAN", "program": "our DFT code", "energy_above_hull_meV_per_atom": 45, "magnetic_order": "none"}, "notes_on_the_results": {"notes": ["The remaining notes are on the crystal's structure and ground state.", "The crystal lies 45 meV per atom above another structure of this formula, a measured one (COD 2101344) in space group Pnma too but with its atoms arranged differently."]}, "run_times": {"this_property": ["Our DFT code, r²SCAN single point with Bader charges (28 atoms, 120 k-points): 12 s on 16 vCPUs (AMD EPYC)."]}}